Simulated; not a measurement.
{"formula": "LaTi2Ni2", "space_group": "I4/mmm", "property": "relaxed structure and formation energy", "method": {"name": "r²SCAN", "program": "dft", "known_error": "On alloys and other crystals with few anions or none in our tests, it missed measured formation enthalpies by 0.05 eV per atom and volumes by 1.5% on average. Its competing phases and elements may have used any of our builds. Put on one zero, their energies agreed within 0.13 meV per atom in nine of ten, but about one magnetic run in fifty ended in another state."}, "notes": ["A learned potential took the relaxation's first steps, and DFT finished it. No distortion of lower symmetry was looked for, except any that an order of spins or orbitals brings, so the crystal may be unstable against one.", "The hull is built from a list of measured and predicted phases of these elements, in the same method. Most of those were relaxed by a learned potential and then loosely by DFT, which in a few left the potential's cell as it was.", "In our tests the cohesive energies of 22 transition metals missed by 0.4 eV per atom on average, and a compound carries its elements' errors in proportion.", "The states at the Fermi level are averaged over about 0.1 eV.", "Our list of phases has no other structure of this formula, so none was compared."], "values": {"formation_energy_eV_per_atom": -0.211, "energy_above_hull_meV_per_atom": 109, "cohesive_energy_eV_per_atom": 4.73, "band_gap_eV": 0.0, "states_at_fermi_level_per_eV_per_atom": 0.79, "unenhanced_sommerfeld_coefficient_mJ_per_K2_per_mol_of_atoms": 1.87, "density_g_per_cm3": 6.41, "volume_Å3_per_atom": 18.24, "magnetic_order": "none", "dimensions_of_bonding": 3, "is_polar": false, "nearest_neighbours_Å": {"Ti–Ni": 2.48, "La–Ni": 3.27}, "neighbours": {"La": "8 Ni at 3.27 Å and 8 Ti at 3.29 Å", "Ti": "4 Ni at 2.48 Å, 4 Ti at 3.02 Å and 4 La at 3.29 Å [distorted cuboctahedron]", "Ni": "4 Ti at 2.48 Å, 1 Ni at 2.49 Å and 4 La at 3.27 Å"}, "lowest_mixture_of_other_formulas": [{"formula": "TiNi", "space_group": "Cmcm", "share_of_atoms": 0.8, "formation_energy_eV_per_atom": -0.4, "structure_is_from": "the Materials Project"}, {"formula": "La", "share_of_atoms": 0.2}], "energy_above_that_mixture_meV_per_atom": 109}, "structure": {"cell": {"a": 4.27, "c": 10.006}, "sites": [["La", "2a", 0, 0, 0], ["Ti", "4d", 0, 0.5, 0.25], ["Ni", "4e", 0, 0, 0.3754]], "relaxed_in": "r²SCAN", "before_relaxation": {"source": "a calculated one from the Alexandria database", "space_group": "I4/mmm", "cell": {"a": 4.288, "c": 10.071}, "sites": [["La", "2a", 0, 0, 0], ["Ti", "4d", 0, 0.5, 0.25], ["Ni", "4e", 0, 0, 0.3753]]}}, "notes_on_the_results": {"notes": ["The formation energy is relative to double hcp La, ω-Ti (lower in r²SCAN than its usual form) and ferromagnetic fcc Ni.", "No lower state came from starting with parallel or opposed spins."]}, "run_times": {"relaxation_and_ground_state": ["The learned potential PET-OMat, first guess at the structure, which DFT may not use (5 atoms): 9 s on 4 vCPUs (Intel Xeon).", "r²SCAN single point, 18 runs: from 7 s (5 atoms, 400 k-points, light settings) to 25 s (10 atoms, 216 k-points, spin-polarised, light settings) on 4 vCPUs (AMD EPYC), summing to 4.3 min.", "r²SCAN relaxation (5 atoms, 400 k-points, 4 steps): 13 s on 4 vCPUs (AMD EPYC).", "r²SCAN single point with band energies (5 atoms, 512 k-points, bands at 210 k-points): 15 s on 4 vCPUs (AMD EPYC).", "Together these used 20 vCPU-minutes."]}}